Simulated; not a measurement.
{"formula": "Li2O", "space_group": "Pnma", "property": "band gap under pressure", "method": {"name": "r²SCAN, from cells of slightly less and more volume with the shape and atoms relaxed, at 0 K", "program": "dft", "known_error": "In our tests of r²SCAN on nine mostly stiff crystals without moments, the gap's dE/d ln V was on average 1.0 eV from the measured one and its dE/dP 7 meV per GPa, though a soft crystal's error per GPa can be many times that."}, "notes": ["The remaining notes are on the crystal's structure and ground state.", "The gap in r²SCAN is typically 20 to 30% too narrow, by our tests."], "structure": {"cell": {"a": 5.054, "b": 3.09, "c": 5.814}, "sites": [["Li", "4c", 0.0108, 0.25, 0.1589], ["Li", "4c", 0.141, 0.25, 0.58], ["O", "4c", 0.254, 0.25, 0.9006]], "relaxed_in": "r²SCAN", "starting_structure": "a calculated one from the Materials Cloud three-dimensional crystals database, as copied in the data set Massive Atomic Diversity"}, "values": {"gap_slope_with_pressure_meV_per_GPa": 127, "gap_slope_with_log_volume_eV": -10.1, "least_direct_gap_slope_with_log_volume_eV": -10.1, "hydrostatic_bulk_modulus_GPa": 79.9}, "measured": ["Measured: bulk modulus 188 GPa (anti-cottunite)."], "ground_state": {"method": "r²SCAN", "program": "dft", "energy_above_hull_meV_per_atom": 89, "band_gap_eV": 6.57, "magnetic_order": "none"}, "notes_on_the_results": {"notes": ["With 2% less and more volume (steps of 0.02 in ln V), and the shape and atoms relaxed, the pressure changes by +1.68 and −1.52 GPa, which is a bulk modulus of 79.9 GPa. Each 1% of volume changes a by 0.27%, b by 0.36% and c by 0.37%.", "The r²SCAN gap changes by +205 meV when squeezed and by −199 meV when stretched, so dE/d ln V is −10.10 eV and dE/dP is 126.5 meV per GPa.", "The gap stays direct, so the least direct gap has nearly the same slope.", "The remaining notes are on the crystal's structure and ground state.", "The crystal lies 89 meV per atom above another structure of this formula, a measured one (COD 4121514) in space group Fm-3m."]}, "run_times": {"this_property": ["r²SCAN relaxation in a fixed cell, 6 runs (12 atoms, 420 k-points): from 3 s (1 step) to 15 s (5 steps) on 16 vCPUs, summing to 41 s.", "r²SCAN single point with band energies, 3 runs (12 atoms, 108 k-points): from 7 s (bands at 68 k-points) to 8 s (bands at 69 k-points) on 4 vCPUs (AMD EPYC), summing to 23 s.", "Together these used 12 vCPU-minutes."]}}